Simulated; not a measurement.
{"formula": "Sr3TcO6", "space_group": "P2_1/c", "property": "orbital make-up of the electronic states", "method": {"name": "r²SCAN, with Löwdin's projections of the states", "program": "our DFT code", "known_error": "In our tests on 61 crystals, our DFT code and VASP agreed within 0.05 eV on a centre and 1 point on a share nine times in ten, but another choice of orbitals often changes a share by 10 to 60% of itself, and typically moves a centre by 0.1 eV, or by 0.3 for an early metal's d and 0.7 for a metal's p."}, "notes": ["Our DFT code projects the states on free atoms' orbitals, made orthogonal by Löwdin's method, and our own script averages over energy, so counts and shares are approximate.", "A shell's centre is the mean energy of the middle 80% of its filled states, over all its element's atoms, and its marks are the means around their 10% and 90% points. Its count includes its share of the bonds, so a formally empty shell has one too.", "What a shell has below the lowest energy that is counted, as in the 2s bands of N, O and F, is left out, so its count can be short.", "Energies are from the Fermi level, and states are counted down to −12 eV. A shell may have gaps between its marks, so its centre is a mean and needn't be a level. Weight in a distant band can pull a mark far out, and the centre too.", "Densities of states are of both spins, and are converged to about 5%, except beside narrow peaks and in dips. Those at the Fermi level are averaged over about 0.1 eV, so beside a steep edge they take in its tail.", "The rest of the states lies in shells that aren't named, such as most elements' outer s, or in no orbital, as between the atoms. Most metals' empty p shells aren't projected on, so their neighbours' counts and shares take in part of that weight.", "The empty d shell of Sr is projected on for the shares, and not for the counts.", "The d shell of Sr is wide enough to take in part of the neighbours' states, so its weight at the Fermi level can be too high.", "The remaining notes are on the crystal's structure and ground state.", "Without a U, r²SCAN can turn an insulating oxide or halide with moments into a metal.", "r²SCAN can give a metal moments that are too large, or that the real one lacks, and can choose the wrong order."], "caution": "The crystal's structure or ground state is in some doubt; see the notes after the results.", "structure": {"cell": {"a": 5.767, "b": 6.055, "c": 10.107, "beta": 124.24}, "sites": [["Sr", "2a", 0, 0, 0], ["Sr", "4e", 0.2597, 0.0541, 0.7475], ["Tc", "2d", 0.5, 0, 0.5], ["O", "4e", 0.183, 0.0452, 0.2812], ["O", "4e", 0.2729, 0.6681, 0.041], ["O", "4e", 0.3959, 0.2331, 0.0627]], "relaxed_in": "r²SCAN", "starting_structure": "a calculated one from the Open Quantum Materials Database"}, "values": {"filled_shells": {"Tc 4d": {"electrons_per_atom": 4.3, "centre_eV": -5.51, "lower_mark_eV": -6.3, "upper_mark_eV": -1.7}, "O 2p": {"electrons_per_atom": 5.1, "centre_eV": -3.33, "lower_mark_eV": -5.8, "upper_mark_eV": -1.9}}, "states_at_the_fermi_level_per_eV_per_atom": 0.2, "mean_states_per_eV_per_atom_in_ranges_from_the_fermi_level": {"−1.5 to 0 eV": 0.075, "−0.3 to 0 eV": 0.31, "0 to 0.3 eV": 0.17, "0 to 1.5 eV": 0.33}, "shares_at_the_fermi_level_percent": {"Tc 4d": 52, "O 2p": 39, "Sr 4d": 6, "the rest": 3}, "states_at_the_fermi_level_per_eV_per_atom_of_its_element": {"Sr 4d": 0.039, "Tc 4d": 1.02, "O 2p": 0.13}}, "ground_state": {"method": "r²SCAN", "program": "our DFT code", "energy_above_hull_meV_per_atom": 24, "magnetic_order": "ferromagnetic", "kind_of_order_is_decided_in_this_method": false}, "notes_on_the_results": {"notes": ["Within 1.5 eV of the Fermi level the density of states, per eV and atom and averaged over about 0.1 eV, is highest (0.71) at +0.35 eV. It stays above half of that from +0.23 to +0.53 eV. Unaveraged, it is under 0.002, as in a gap or a very light band, from about −1.41 to −0.46 eV.", "The remaining notes are on the crystal's structure and ground state.", "Another structure of this formula, one built by analogy with a form of Sr₃WO₆, in space group P1, lies 24 meV per atom below the crystal.", "The magnetic order is undecided, since the lowest states are too close to rank with confidence."]}, "run_times": {"this_property": ["Our DFT code, r²SCAN single point with density of states, 2 runs (20 atoms, 180 k-points, 1,056-point k-mesh for the density of states, spin-polarised): 3.2 to 4.6 min each on 16 vCPUs (Intel Xeon).", "Of these, the runs added for the analysis of the shells (methods run: r²SCAN) used 52 vCPU-minutes.", "Of these, the runs added for the analysis of the Fermi level (methods run: r²SCAN) used 74 vCPU-minutes.", "A calculation may also rest on runs that weren't added for it."]}}